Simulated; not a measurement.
{"formula": "Sr2ZnSi2O7", "space_group": "P-42_1m", "property": "Bader charges", "method": {"name": "r²SCAN, with Bader's analysis of the density", "program": "our DFT code", "known_error": "In our tests on over 100 crystals, our DFT code's and VASP's mean charges of an element differed by 0.01 e in the median, and by about 0.3 e at most, in perchlorates, where our DFT code's match a calculation with all the electrons."}, "notes": ["Sites are numbered by element in the order of the structure's list, and are given only where an element's atoms differ by 0.05 e or more.", "A Bader charge is not an oxidation state: in a salt it's usually smaller, and in an alloy it also counts how the atoms share the space.", "Our own script averages the atoms' charges, and gives any maximum of the density on a bond between two like atoms of a non-metal or metalloid to those atoms.", "The remaining notes are on the crystal's structure and ground state.", "The gap in r²SCAN is typically 20 to 30% too narrow, by our tests."], "values": {"mean_charges_e": {"Sr": 1.67, "Zn": 1.35, "Si": 3.3, "O": -1.61}, "charges_of_unlike_sites_e": {"O1": -1.71, "O2": -1.64, "O3": -1.58}, "mean_basin_volumes_Å3": {"Sr": 17.1, "Zn": 10.6, "Si": 2.9, "O": 16.4}}, "structure": {"cell": {"a": 8.003, "c": 5.169}, "sites": [["Sr", "4e", 0.1655, 0.6655, 0.493], ["Zn", "2a", 0, 0, 0], ["Si", "4e", 0.3612, 0.8612, 0.0528], ["O", "2c", 0, 0.5, 0.8395], ["O", "4e", 0.3603, 0.8603, 0.7432], ["O", "8f", 0.0799, 0.1903, 0.8012]], "relaxed_in": "r²SCAN", "starting_structure": "a calculated one from the Materials Project"}, "ground_state": {"method": "r²SCAN", "program": "our DFT code", "energy_above_hull_meV_per_atom": 0, "magnetic_order": "none"}, "run_times": {"this_property": ["Our DFT code, r²SCAN single point with Bader charges (24 atoms, 175 k-points): 37 s on 4 vCPUs (AMD EPYC)."]}}